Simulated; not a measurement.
{"formula": "VMn2Rh", "space_group": "P4/mmm", "property": "relaxed structure and formation energy", "method": {"name": "r²SCAN", "program": "dft", "known_error": "On magnetic metals in our tests, it missed measured formation enthalpies by 0.08 eV per atom and volumes by 2% on average. Its competing phases and elements may have used any of our builds. Put on one zero, their energies agreed within 0.13 meV per atom in nine of ten, but about one magnetic run in fifty ended in another state."}, "notes": ["A learned potential took the relaxation's first steps, and DFT finished it. No distortion of lower symmetry was looked for, except any that an order of spins or orbitals brings, so the crystal may be unstable against one.", "The hull is built from a list of measured and predicted phases of these elements, in the same method. Most of those were relaxed by a learned potential and then loosely by DFT, which in a few left the potential's cell as it was.", "In our tests the cohesive energies of 22 transition metals missed by 0.4 eV per atom on average, and a compound carries its elements' errors in proportion.", "The states at the Fermi level are averaged over about 0.1 eV.", "The formation energy is relative to bcc V, antiferromagnetic δ-Mn (lower in r²SCAN than its usual form) and fcc Rh.", "Our list of phases has no other structure of this formula, so none was compared.", "r²SCAN can give a metal moments that are too large, or that the real one lacks, and can choose the wrong order.", "r²SCAN's large moments on Mn made several metals' volumes over 5% too large in our tests."], "structure": {"cell": {"a": 4.23, "c": 3.071}, "sites": [["V", "1a", 0, 0, 0], ["Mn", "2e", 0, 0.5, 0.5], ["Rh", "1c", 0.5, 0.5, 0]], "relaxed_in": "r²SCAN", "before_relaxation": {"source": "a calculated one from the Alexandria database", "space_group": "P4/mmm", "cell": {"a": 4.187, "c": 3.062}, "sites": [["V", "1a", 0, 0, 0], ["Mn", "2e", 0, 0.5, 0.5], ["Rh", "1c", 0.5, 0.5, 0]]}}, "values": {"formation_energy_eV_per_atom": -0.408, "energy_above_hull_meV_per_atom": 0, "cohesive_energy_eV_per_atom": 4.55, "band_gap_eV": 0.0, "states_at_fermi_level_per_eV_per_atom": 0.39, "unenhanced_sommerfeld_coefficient_mJ_per_K2_per_mol_of_atoms": 0.91, "density_g_per_cm3": 7.97, "volume_Å3_per_atom": 13.74, "magnetic_order": "ferrimagnetic", "kind_of_order_is_decided_in_this_method": true, "net_moment_μB_per_formula_unit": 4.25, "dimensions_of_bonding": 3, "is_polar": false, "nearest_neighbours_Å": {"Mn–Rh": 2.61, "V–Mn": 2.61}, "neighbours": {"V": "8 Mn at 2.61 Å, 4 Rh at 2.99 Å and 2 V at 3.07 Å", "Mn": "4 V at 2.61 Å, 4 Rh at 2.61 Å and 6 Mn (4 at 2.99 and 2 at 3.07 Å)", "Rh": "8 Mn at 2.61 Å, 4 V at 2.99 Å and 2 Rh at 3.07 Å"}, "lowest_mixture_of_other_formulas": [{"formula": "Mn2Rh", "space_group": "Cmcm", "share_of_atoms": 0.6, "formation_energy_eV_per_atom": -0.39, "structure_is_from": "Alexandria"}, {"formula": "VMn", "space_group": "Pm-3m", "share_of_atoms": 0.2, "formation_energy_eV_per_atom": -0.224, "structure_is_from": "the Materials Project"}, {"formula": "V3Rh", "space_group": "Pm-3n", "share_of_atoms": 0.2, "formation_energy_eV_per_atom": -0.365, "structure_is_from": "the Materials Project"}], "energy_above_that_mixture_meV_per_atom": -56}, "run_times": {"relaxation_and_ground_state": ["The learned potential PET-OMat, first guess at the structure, which DFT may not use (4 atoms): 8 s on 4 vCPUs (AMD EPYC).", "r²SCAN single point (4 atoms, 160 k-points, spin-polarised): 10 s on 4 vCPUs (AMD EPYC).", "r²SCAN relaxation (4 atoms, 686 k-points, spin-polarised, 6 steps): 20 s on 4 vCPUs (Intel Xeon).", "r²SCAN relaxation, 3 runs (spin-polarised): from 10 s (4 atoms, 3,630 k-points, 5 steps) to 21 s (8 atoms, 7×7×7 k-mesh, 7 steps) on 16 vCPUs, summing to 43 s.", "r²SCAN single point, 11 runs (spin-polarised, light settings): from 5 s (4 atoms, 588 k-points) to 38 s (8 atoms, 288 k-points) on 4 vCPUs, summing to 2.8 min.", "r²SCAN single point (8 atoms, 768 k-points, spin-polarised): 10 s on 16 vCPUs (AMD EPYC).", "r²SCAN single point with band energies (4 atoms, 3,630 k-points, bands at 354 k-points, spin-polarised): 7 s on 16 vCPUs (AMD EPYC).", "Together these used 30 vCPU-minutes."]}}